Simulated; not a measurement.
{"formula": "Ti6RhBi2", "space_group": "P-62m", "property": "Bader charges", "method": {"name": "r²SCAN, with Bader's analysis of the density", "program": "our DFT code", "known_error": "In our tests on over 100 crystals, our DFT code's and VASP's mean charges of an element differed by 0.01 e in the median, and by about 0.3 e at most, in perchlorates, where our DFT code's match a calculation with all the electrons."}, "notes": ["Sites are numbered by element in the order of the structure's list, and are given only where an element's atoms differ by 0.05 e or more.", "A Bader charge is not an oxidation state: in a salt it's usually smaller, and in an alloy it also counts how the atoms share the space.", "Our own script averages the atoms' charges, and gives any maximum of the density on a bond between two like atoms of a non-metal or metalloid to those atoms.", "Electrons between the atoms, as in an electride, count as an atom's unless the density has a maximum there.", "The values leave out spin–orbit coupling."], "caution": "The crystal's structure or ground state is in some doubt; see the notes after the results.", "values": {"mean_charges_e": {"Ti": 1.02, "Rh": -2.69, "Bi": -1.7}, "charges_of_unlike_sites_e": {"Ti1": 0.96, "Ti2": 1.07}, "mean_basin_volumes_Å3": {"Ti": 13.4, "Rh": 26.8, "Bi": 31.5}}, "structure": {"cell": {"a": 7.482, "c": 3.506}, "sites": [["Ti", "3f", 0.3869, 0, 0], ["Ti", "3g", 0.7577, 0, 0.5], ["Rh", "1a", 0, 0, 0], ["Bi", "2d", "1/3", "2/3", 0.5]], "relaxed_in": "r²SCAN", "starting_structure": "a calculated one from the Open Quantum Materials Database"}, "ground_state": {"method": "r²SCAN", "program": "our DFT code", "energy_above_hull_meV_per_atom": 83, "magnetic_order": "antiferromagnetic"}, "notes_on_the_results": {"notes": ["The remaining notes are on the crystal's structure and ground state.", "Only some starts reach its moments, and DFT often gives such a metal moments that the real one lacks, so this one's may not be real.", "In its magnetic order, a distortion shifts atoms by up to 0.02 Å, which is averaged out in the structure that is given."]}, "run_times": {"this_property": ["Our DFT code, r²SCAN single point with Bader charges (18 atoms, 512 k-points, spin-polarised): 3.3 min on 16 vCPUs (AMD EPYC)."]}}